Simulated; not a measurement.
{"formula": "PdTiTeO6", "space_group": "P-31c", "property": "magnetic ordering temperature, exchange couplings and magnons", "method": {"name": "r²SCAN linear response, with a classical Monte Carlo", "program": "The DFT code and UppASD 6.0.2", "known_error": "On insulators it came within a fifth of the measured ordering temperature for 10 of 16 in our first test, but within a quarter for only 3 of 11 in a second, where it gave 0.5 to 5 times the measured one."}, "notes": ["These values belong to the calculated collinear order, which may well not be the real one, and another order would have others.", "The spins are turned slightly, with all the electrons free to relax, and the energy is mapped on E = −Σ J e·e over pairs of unit vectors, so a positive J favours parallel spins.", "The response is on a k-mesh of 144 points, with 192 empty bands and a smearing of 0.05 eV.", "The model leaves out anisotropy, which can hold a collinear order against a small gain.", "The Curie–Weiss temperature is much rougher than an ordering temperature, and can have the wrong sign where couplings compete.", "A coupling's neighbours are the number of such pairs that an atom of its first site has, on average.", "With the same couplings, quantum spins S would have mean-field and Curie–Weiss temperatures (S + 1)/S times as large as these classical ones.", "The values leave out spin–orbit coupling.", "The remaining notes are on the crystal's structure and ground state.", "A non-collinear magnetic order, of which none was calculated, may be lower.", "r²SCAN can choose the wrong magnetic order, or give one to a crystal that really has none."], "caution": "Some of these results are doubtful; see the notes after them.", "values": {"neel_temperature_K": null, "mean_field_temperature_K": null, "curie_weiss_temperature_K": -133, "model_keeps_the_order": false, "magnon_bandwidth_meV": null, "mean_spins_with_what_they_induce_μB": {"Pd": 1.93}, "chief_couplings": [{"pair": "Pd–Pd", "distance_Å": 4.6, "neighbours": 2, "spins": "opposed", "J_meV": 0.04}, {"pair": "Pd–Pd", "distance_Å": 5.15, "neighbours": 6, "spins": "parallel", "J_meV": -0.84}, {"pair": "Pd–Pd", "distance_Å": 6.91, "neighbours": 6, "spins": "opposed", "J_meV": -4.96}, {"pair": "Pd–Pd", "distance_Å": 6.91, "neighbours": 6, "spins": "opposed", "J_meV": 0.08}]}, "structure": {"cell": {"a": 5.151, "c": 9.204}, "sites": [["Pd", "2b", 0, 0, 0], ["Ti", "2c", "1/3", "2/3", 0.25], ["Te", "2d", "2/3", "1/3", 0.25], ["O", "12i", 0.0053, 0.3672, 0.6363]], "relaxed_in": "r²SCAN", "starting_structure": "a calculated one from the Alexandria database"}, "ground_state": {"method": "r²SCAN", "program": "dft", "energy_above_hull_meV_per_atom": 58, "magnetic_order": "antiferromagnetic"}, "notes_on_the_results": {"notes": ["In this calculation it is an insulator.", "All of one atom's couplings add up to: Pd +24.1 meV. In such a sum each counts as positive where it favours this order. The model fades them out between 7 and 14 Å, and each sum is of the faded ones, though the chief couplings are given whole. In the model, parallel spins lie 29 meV per spin above this order, with the structure held.", "Cooled in UppASD, the model ends in a spiral or canted state, 4.2 meV per spin below this order. That gain is 25.9% of the cooled state's energy. In that state the Pd–Pd pairs at 5.15 Å that are parallel in this order have a mean cosine of −0.50, and the Pd–Pd pairs at 6.91 Å that are opposed in this order have a mean cosine of −0.25.", "In a classical Monte Carlo (UppASD) the cooled state orders at 96 K, against 126 K in mean field. Since that state isn't the collinear order that was calculated, neither of its temperatures is given as a value. Couplings from small turns may not hold so far from the calculated order, so they suggest only that turning some spins would lower it.", "In our tests this response put near neighbours' couplings up to about 4 meV too far in favour of the order that it started from. With couplings as weak as these, that can decide whether the order is stable, and raise its temperature and its magnons' energies and speeds.", "The remaining notes are on the crystal's structure and ground state.", "Without a U, the gap in r²SCAN of a compound with moments on an open d shell can be several times too narrow."]}, "run_times": {"this_property": ["r²SCAN single point (18 atoms, 75 k-points, spin-polarised, light settings): 13 s on 4 vCPUs (AMD EPYC).", "r²SCAN single point with exchange couplings (18 atoms, 144 k-points, spin-polarised): 3.5 min on 16 vCPUs (AMD EPYC).", "UppASD, classical Heisenberg Monte Carlo temperature scan with the model's ground state (2 spins and 108 couplings per cell, supercells of some thousands of spins): 18 s on 16 vCPUs (Intel Xeon).", "Together these used 62 vCPU-minutes."]}}